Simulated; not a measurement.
{"formula": "Sr9Cu2Zn4O14", "space_group": "C2/m", "property": "orbital make-up of the electronic states", "method": {"name": "r²SCAN, with Löwdin's projections of the states", "program": "our DFT code", "known_error": "In our tests on 61 crystals, our DFT code and VASP agreed within 0.05 eV on a centre and 1 point on a share nine times in ten, but another choice of orbitals often changes a share by 10 to 60% of itself, and typically moves a centre by 0.1 eV, or by 0.3 for an early metal's d and 0.7 for a metal's p."}, "notes": ["Our DFT code projects the states on free atoms' orbitals, made orthogonal by Löwdin's method, and our own script averages over energy, so counts and shares are approximate.", "A shell's centre is the mean energy of the middle 80% of its filled states, over all its element's atoms, and its marks are the means around their 10% and 90% points. Its count includes its share of the bonds, so a formally empty shell has one too.", "What a shell has below the lowest energy that is counted, as in the 2s bands of N, O and F, is left out, so its count can be short.", "In our tests against measurement (in arXiv:1505.05245 and arXiv:2007.11150), r²SCAN put the d states of Zn and Cd 1.6 to 3.2 eV too high.", "Energies are from the valence-band top, and states are counted down to −12 eV, or −17 for Zn 3d. A shell may have gaps between its marks, so its centre is a mean and needn't be a level. Weight in a distant band can pull a mark far out, and the centre too.", "The shares of the highest filled and the lowest empty state are means over any states that are degenerate with them. Those within 0.3 eV can differ, since a flatter band nearby can outweigh that state.", "The empty d shell of Sr is projected on for the shares, and not for the counts.", "The d shell of Sr is wide enough to take in part of the neighbours' states, so its weight in the filled states can be too high.", "The remaining notes are on the crystal's structure and ground state.", "r²SCAN binds monovalent Cu in oxides too weakly against divalent Cu and the metal, by about 0.1 eV for each Cu atom in our test against measurement. So it makes Cu₂O unstable against CuO and Cu, though the real one is stable.", "r²SCAN puts Cu's and Ag's filled d levels too high, so such a compound's gap is typically 0.8 to 1.5 eV too narrow, and can close."], "caution": "Some of these results are doubtful; see the notes after them.", "values": {"filled_shells": {"Cu 3d": {"electrons_per_atom": 9.5, "centre_eV": -1.38, "lower_mark_eV": -3.4, "upper_mark_eV": -0.1}, "Zn 3d": {"electrons_per_atom": 9.9, "centre_eV": -5.23, "lower_mark_eV": -6.0, "upper_mark_eV": -3.0}, "O 2p": {"electrons_per_atom": 5.4, "centre_eV": -2.2, "lower_mark_eV": -4.5, "upper_mark_eV": -0.7}}, "shares_within_0.3_eV_of_the_valence_band_top_percent": {"Cu 3d": 54, "O 2p": 39, "Sr 4d": 4, "the rest": 2}, "shares_within_0.3_eV_of_the_conduction_band_bottom_percent": {"O 2p": 11, "Sr 4d": 9, "Cu 3d": 5, "Zn 3d": 1, "the rest": 74}, "shares_of_the_highest_filled_state_percent": {"Cu 3d": 51, "O 2p": 46, "Sr 4d": 2, "the rest": 1}, "shares_of_the_lowest_empty_state_percent": {"Cu 3d": 9, "Sr 4d": 8, "O 2p": 7, "Zn 3d": 1, "the rest": 76}}, "structure": {"cell": {"a": 22.109, "b": 3.614, "c": 11.298, "beta": 98.62}, "sites": [["Sr", "2a", 0, 0, 0], ["Sr", "4i", 0.0096, 0, 0.3087], ["Sr", "4i", 0.1866, 0, 0.3977], ["Sr", "4i", 0.1862, 0, 0.7251], ["Sr", "4i", 0.1934, 0, 0.0703], ["Cu", "4i", 0.3933, 0, 0.1238], ["Zn", "4i", 0.3899, 0, 0.7972], ["Zn", "4i", 0.3975, 0, 0.4616], ["O", "4i", 0.0811, 0, 0.5906], ["O", "4i", 0.0936, 0, 0.1437], ["O", "4i", 0.2974, 0, 0.7689], ["O", "4i", 0.3033, 0, 0.4297], ["O", "4i", 0.3095, 0, 0.0986], ["O", "4i", 0.4114, 0, 0.6355], ["O", "4i", 0.4748, 0, 0.1497]], "relaxed_in": "r²SCAN", "starting_structure": "a measured one from the Crystallography Open Database"}, "ground_state": {"method": "r²SCAN", "program": "our DFT code", "energy_above_hull_meV_per_atom": 2, "magnetic_order": "none"}, "notes_on_the_results": {"notes": ["The rest of the states lies in shells that aren't named, such as most elements' outer s, or in no orbital, as between the atoms. At the conduction-band bottom it is so large that the named shells are a poor description. Most metals' empty p shells aren't projected on, so their neighbours' counts and shares take in part of that weight."]}, "run_times": {"this_property": ["Our DFT code, r²SCAN single point with density of states, 2 runs (29 atoms, 147 k-points, 1,280-point k-mesh for the density of states): 2.9 to 3.0 min each on 16 vCPUs (AMD EPYC).", "Of these, the runs added for the analysis of the shells (methods run: r²SCAN) used 46 vCPU-minutes.", "Of these, the runs added for the analysis of the band edges (methods run: r²SCAN) used 49 vCPU-minutes.", "A calculation may also rest on runs that weren't added for it."]}}